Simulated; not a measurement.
{"formula": "Zn2Sn2SbAs3", "space_group": "C2", "property": "piezoelectric response", "method": {"name": "r²SCAN+rVV10, from the Berry phases and stresses of strained cells, the Born charges and the vibrations at Γ, at 0 K, with the response to a field in r²SCAN", "program": "dft", "known_error": "In our tests of r²SCAN on three crystals like wurtzite, d₃₃ was 2 to 20% from the measured one, and a soft crystal's coefficients, or those whose electrons' and atoms' parts largely cancel, can be much further off."}, "notes": ["The coefficients are the independent ones of one domain, in Voigt's notation, with x along a and y in the plane of a and b. e is for a held strain, and d for a free crystal.", "The values leave out spin–orbit coupling.", "The remaining notes are on the crystal's structure and ground state.", "The ground state's two gaps alone don't show whether spin–orbit coupling has inverted the bands.", "With spin–orbit coupling a gap in r²SCAN+rVV10 is usually too narrow, unless the bands are inverted, so it needn't be nearer the real one than the gap without."], "caution": "Some of these results are doubtful; see the notes after them.", "values": {"largest_longitudinal_e_C_per_m2": null, "largest_longitudinal_d_pC_per_N": null, "largest_shear_d_pC_per_N": null, "size_of_hydrostatic_d_pC_per_N": null, "largest_longitudinal_g_mV_m_per_N": null, "largest_thickness_coupling_k2_percent": null, "largest_shear_thickness_coupling_k2_percent": null, "largest_clamped_film_e31f_C_per_m2": null, "largest_harvesting_figure_GPa": null, "e_C_per_m2": null, "d_pC_per_N": null}, "structure": {"cell": {"a": 13.328, "b": 5.943, "c": 5.956, "beta": 116.46}, "sites": [["Zn", "4c", 0.1314, 0, 0.8672], ["Sn", "4c", 0.1276, 0.4761, 0.3874], ["Sb", "2a", 0, 0.7682, 0], ["As", "2b", 0, 0.2106, 0.5], ["As", "4c", 0.2498, 0.7372, 0.7707]], "relaxed_in": "r²SCAN+rVV10", "starting_structure": "a calculated one from the Open Quantum Materials Database"}, "ground_state": {"method": "r²SCAN+rVV10", "program": "dft", "energy_above_hull_meV_per_atom": 14, "magnetic_order": "none"}, "notes_on_the_results": {"notes": ["The numbers that follow are only as calculated, and are too unsure to count as results. In r²SCAN+rVV10 the least direct gap is only 0.17 eV, which is too small for us to rely on the response to a field.", "Piezoelectric stress coefficients, with x along a and y in the plane of a and b: e₁₄ = −0.05, e₁₆ = 0.08, e₂₁ = 0.07, e₂₂ = 0.00, e₂₃ = −0.06, e₂₅ = −0.06, e₃₄ = −0.06 and e₃₆ = −0.06 C/m². Strain coefficients, for a free crystal, as calculated but too unsure to count: d₁₄ = −1.1, d₁₆ = 1.9, d₂₁ = 0.7, d₂₂ = 0.0, d₂₃ = −0.7, d₂₅ = −1.6, d₃₄ = −1.3 and d₃₆ = −1.3 pC/N.", "Elastic constants, with the atoms free and no field: C₁₁ = 105, C₁₂ = 45.9, C₁₃ = 32.3, C₂₂ = 89.0, C₂₃ = 46.6, C₃₃ = 102, C₄₄ = 43.7, C₅₅ = 30.0, C₆₆ = 43.0, C₁₅ = −10.3, C₂₅ = −0.1, C₃₅ = 10.3 and C₄₆ = 0.0 GPa.", "The longitudinal e is largest in size along (x, y, z) = (−0.77, 0.58, 0.27), at +0.11 C/m². Of that, +0.78 comes from the electrons with the atoms held, and −0.67 from the atoms' shifts.", "A plate's most nearly longitudinal thickness vibration has a coupling k² of up to 0.1%, with the plate's normal along (x, y, z) = (−0.76, 0.59, 0.27). Along it, the static permittivity with the cell held is 18.2, and the stiffness against stretching is 118 GPa. A shear thickness vibration's k² is up to 0.1%, with the normal along (x, y, z) = (−0.95, 0.00, 0.32). Its motion is along (x, y, z) = (0.00, 1.00, 0.00), with an e of 0.10 C/m² in size and a stiffness at zero field of 43.0 GPa. The static permittivity along that normal is 18.7.", "In a film that its substrate holds in the plane, the transverse coefficient e₃₁,f, which is the charge on its faces for a stretch in the plane, is up to 0.09 C/m² in size, with the film's normal along b. With that normal, e₃₁,f is +0.09 C/m² for a stretch along (x, y, z) = (0.93, 0.00, −0.37), against −0.09 for one across that. Of the +0.09, +0.63 comes from the electrons with the atoms held, and −0.54 from the atoms' shifts, to which the vibration at 222 cm⁻¹ (58% As and 35% Zn, by kinetic energy) gives −0.27. The harvesting figure e₃₁,f²/ε is up to 0.1 GPa, with the normal along b, where the film's relative permittivity is 17.2.", "In size, the largest longitudinal d is 1.3 pC/N, along (x, y, z) = (−0.76, 0.58, 0.28). The largest voltage coefficient g of a plate with electrodes on its faces, which is d over the free crystal's permittivity, both along its normal, is 8.0 mV m/N, along (x, y, z) = (−0.76, 0.59, 0.28). The largest shear coefficient of any cut is 2.3 pC/N in size, with the field along (x, y, z) = (−0.95, 0.00, 0.32), and the shear in a plane that contains the field. The hydrostatic coefficient, which is the polarisation that an equal pressure on all sides gives, is 0.0 pC/N in size. For a field along the polar axis, in whichever sense gives the larger result, the least of the three principal strain coefficients is −1.0 pC/N.", "The electrons' and the atoms' parts largely cancel, so e and the figures that follow from it are rough.", "The remaining notes are on the crystal's structure and ground state.", "In r²SCAN+rVV10, a gap as narrow as this crystal's is often half the real one, or less."]}, "run_times": {"this_property": ["r²SCAN+rVV10 finite-difference Γ-point phonons with their ground state (8 atoms, 200 k-points): 2.9 min on 16 vCPUs (AMD EPYC).", "r²SCAN DFPT permittivity and Born charges with their ground state (8 atoms, 200 k-points, 11×11×11 k-mesh for the density and further k-points of its own for the field's response): 4.4 min on 16 vCPUs (AMD EPYC).", "r²SCAN+rVV10 single point with Berry-phase polarisation, 9 runs (8 atoms, 8×8×8 k-mesh): 59 s to 1.8 min each on 16 vCPUs (AMD EPYC), summing to 12 min.", "Together these used 5.3 vCPU-hours."]}}